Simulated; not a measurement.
{"formula": "VPd3Pt", "space_group": "Cmcm", "property": "relaxed structure and formation energy", "method": {"name": "r²SCAN", "program": "dft", "known_error": "On magnetic metals in our tests, it missed measured formation enthalpies by 0.08 eV per atom and volumes by 2% on average. Its competing phases and elements may have used any of our builds. Put on one zero, their energies agreed within 0.13 meV per atom in nine of ten, but about one magnetic run in fifty ended in another state."}, "notes": ["A learned potential took the relaxation's first steps, and DFT finished it. No distortion of lower symmetry was looked for, except any that an order of spins or orbitals brings, so the crystal may be unstable against one.", "The values with spin–orbit coupling rest on a further run, with no atom moved and the spins started along c. All the others leave it out.", "The hull is built from a list of measured and predicted phases of these elements, in the same method. Most of those were relaxed by a learned potential and then loosely by DFT, which in a few left the potential's cell as it was.", "In our tests the cohesive energies of 22 transition metals missed by 0.4 eV per atom on average, and a compound carries its elements' errors in proportion.", "The states at the Fermi level are averaged over about 0.1 eV.", "A label such as Pd1 counts that element's sites, in the structure's order.", "The formation energy is relative to bcc V, fcc Pd (ferromagnetic in r²SCAN, unlike the real metal; the moments lower that metal by about 10 meV per Pd atom) and fcc Pt.", "Our list of phases has no other structure of this formula, so none was compared.", "r²SCAN can give a metal moments that are too large, or that the real one lacks, and can choose the wrong order."], "structure": {"cell": {"a": 3.877, "b": 19.63, "c": 3.852}, "sites": [["V", "4c", 0, 0.1509, 0.25], ["Pd", "4c", 0, 0.551, 0.25], ["Pd", "4c", 0, 0.7505, 0.25], ["Pd", "4c", 0, 0.9466, 0.25], ["Pt", "4c", 0, 0.3507, 0.25]], "relaxed_in": "r²SCAN", "before_relaxation": {"source": "a calculated one from the Alexandria database", "space_group": "Cmcm", "cell": {"a": 3.912, "b": 19.666, "c": 3.884}, "sites": [["V", "4c", 0, 0.1509, 0.25], ["Pd", "4c", 0, 0.5518, 0.25], ["Pd", "4c", 0, 0.7505, 0.25], ["Pd", "4c", 0, 0.9458, 0.25], ["Pt", "4c", 0, 0.3507, 0.25]]}}, "values": {"formation_energy_eV_per_atom": -0.312, "energy_above_hull_meV_per_atom": 15, "cohesive_energy_eV_per_atom": 4.84, "band_gap_eV": 0.0, "states_at_fermi_level_per_eV_per_atom": 0.86, "unenhanced_sommerfeld_coefficient_mJ_per_K2_per_mol_of_atoms": 2.04, "density_g_per_cm3": 12.81, "volume_Å3_per_atom": 14.66, "magnetic_order": "antiferromagnetic", "kind_of_order_is_decided_in_this_method": true, "net_moment_μB_per_formula_unit": 0.0, "formation_energy_with_spin_orbit_eV_per_atom": -0.308, "band_gap_with_spin_orbit_eV": 0.0, "states_at_fermi_level_with_spin_orbit_per_eV_per_atom": 0.84, "dimensions_of_bonding": 3, "is_polar": false, "nearest_neighbours_Å": {"Pd–Pt": 2.7, "V–Pd": 2.72}, "neighbours": {"V": "8 Pd at 2.72 to 2.76 Å and 4 Pt at 2.73 Å [cuboctahedron]", "Pd1": "2 Pt at 2.73 Å, 8 Pd (4 at 2.73, 2 at 2.78 and 2 at 2.82 Å) and 2 V at 2.76 Å [cuboctahedron]", "Pd2": "4 V (2 at 2.73 and 2 at 2.75 Å), 4 Pd at 2.73 Å and 4 Pt (2 at 2.76 and 2 at 2.77 Å) [cuboctahedron]", "Pd3": "2 Pt at 2.70 Å, 2 V at 2.72 Å and 8 Pd (4 at 2.73, 2 at 2.82 and 2 at 2.85 Å) [cuboctahedron]", "Pt": "8 Pd at 2.70 to 2.77 Å and 4 V at 2.73 Å [cuboctahedron]"}, "shortest_distances_of_other_pairs_Å": {"V–V": 3.85, "Pt–Pt": 3.85}, "lowest_mixture_of_other_formulas": [{"formula": "VPd8", "space_group": "I4/mmm", "share_of_atoms": 0.6, "formation_energy_eV_per_atom": -0.173, "structure_is_by_analogy": true}, {"formula": "VPt2", "space_group": "Immm", "share_of_atoms": 0.2, "formation_energy_eV_per_atom": -0.615, "structure_is_from": "the Materials Project"}, {"formula": "VPdPt", "space_group": "Cmcm", "share_of_atoms": 0.2, "formation_energy_eV_per_atom": -0.498, "structure_is_from": "our own calculations"}], "energy_above_that_mixture_meV_per_atom": 15}, "run_times": {"relaxation_and_ground_state": ["The learned potential PET-OMat, first guess at the structure, which DFT may not use (10 atoms): 12 s on 4 vCPUs (AMD EPYC).", "r²SCAN single point, 6 runs (10 atoms): from 10 s (60 k-points, spin-polarised) to 35 s (280 k-points, spin-polarised, light settings) on 4 vCPUs (AMD EPYC), summing to 2.6 min.", "r²SCAN single point, 8 runs (spin-polarised): from 20 s (20 atoms, 140 k-points, light settings) to 65 s (20 atoms, 324 k-points) on 16 vCPUs (AMD EPYC), summing to 4.9 min.", "r²SCAN relaxation, 2 runs (spin-polarised): 27 s (10 atoms, 256 k-points, 5 steps) and 2.1 min (20 atoms, 324 k-points, 4 steps) on 16 vCPUs (AMD EPYC).", "r²SCAN single point with band energies, 2 runs (20 atoms, 324 k-points, spin-polarised): 1.9 min (bands at 219 k-points) and 2.2 min (bands at 220 k-points) on 16 vCPUs (AMD EPYC).", "r²SCAN single point with density of states (20 atoms, 96 k-points, 768-point k-mesh for the density of states, spin-polarised): 65 s on 16 vCPUs (AMD EPYC).", "r²SCAN+SOC single point with density of states (20 atoms, 96 k-points, 768-point k-mesh for the density of states): 7.7 min on 16 vCPUs (AMD EPYC).", "Together these used 5.6 vCPU-hours."]}}